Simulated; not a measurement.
{"material": "amorphous Ca₀.₆Si₀.₄O₁.₄ on GaN", "family": "amorphous insulators on GaN and silicon carbide", "design": {"channel": "GaN", "host": "Ca", "guest": "Si", "share": 0.4, "nitrogen": 0}, "what": "one periodic stack of amorphous Ca₀.₆Si₀.₄O₁.₄ and GaN(0001), with two interfaces", "formula": "Ca30Ga120H18N120O79Si20", "method": "Quenched from the melt with the learned potential PET-MAD, and partly relaxed in r²SCAN with the channel's inner planes held. The barriers use this stack's line-up, HSE06 edges for the channel, and dielectric-dependent PBE0 edges for the vibrating glass. The channel is two mirrored halves, whose backs are capped with hydrogen and face each other across a gap.", "check_against_measurements": {"summary": "Barriers for holes were compared with 18 photoemission values from three groups, mostly of simple oxides on GaN. A change of insulator within one group's values was 0.63 eV off, against 1.03 eV for predicting no change, but among the metal oxides alone it was hardly better than predicting no change. Barriers for electrons failed the same check (1.6 eV off, no better than no change), and oxynitrides, the interface's own dipole and the other properties are unchecked.", "properties": {"barrier for holes": {"bar": "missed, with an error in a change of 0.63 eV, where 0.5 was allowed and predicting no change gives 1.03", "least_change_taken_as_resolved": "0.65 eV"}}, "failed": {"barrier for electrons": "an error in a change of 1.63 eV, against a bar of 0.50 and 1.60 for predicting no change"}}, "known_limit": "Against 12 measured cases on GaN and SiC, ten of this method's conduction edges were within about 0.8 eV, as often high as low. MgO's was about 3 eV too low, and that of an oxide of Al and Ti 1.5 eV too high. So a change in the barrier for electrons between insulators was no better than predicting none.", "caveats": ["By our own rule, a cell is partly crystallised if its cations' strongest Bragg peak is over half a perfect crystal's. Glassy ones have 0.15 to 0.4 of it, and some lie between.", "The hybrid's gaps of these glasses can miss those of real films by about 2 eV either way. Silica's is 9.9 eV against a measured 8.9 (Afanas'ev and Stesmans, 2000), and MgO's barriers on GaN are 2.3 eV for holes and 0.1 for electrons, against a measured 1.2 and 2.8 (Supardan and colleagues, 2019)."], "quench_ps": 13.8, "partly_crystallised": false, "strongest_bragg_peak_of_the_cations": 0.176, "barriers_ev": {"electrons": 1.067, "holes": 2.554}, "r2scan_gap_at_one_k_point_ev": 2.414, "largest_force_left_ev_angstrom": 0.134, "structure_from_learned_potential": {"lattice_angstrom": [[9.567, 5.524, 0.0], [-9.567, 5.524, 0.0], [0.0, 0.0, 49.227]], "sites_fractional": [["Ga", 0.0045, 0.517, 0.5718], ["Ga", 0.175, 0.849, 0.5673], ["Ga", 0.992, 0.9762, 0.5707], ["Ga", 0.1688, 0.3288, 0.572], ["Ga", 0.3307, 0.6598, 0.57], ["Ga", 0.3135, 0.1482, 0.5683], ["Ga", 0.5057, 0.5011, 0.57], ["Ga", 0.6638, 0.84, 0.5724], ["Ga", 0.498, 0.0005, 0.571], ["Ga", 0.667, 0.3327, 0.5714], ["Ga", 0.835, 0.6785, 0.5685], ["Ga", 0.8514, 0.182, 0.5714], ["N", 0.1722, 0.6767, 0.557], ["N", 0.3434, 0.0053, 0.5542], ["N", 0.1537, 0.1553, 0.5567], ["N", 0.3363, 0.4942, 0.5571], ["N", 0.4965, 0.8335, 0.5574], ["N", 0.4925, 0.3242, 0.5594], ["N", 0.6637, 0.6718, 0.5569], ["N", 0.8366, 0.0038, 0.5589], ["N", 0.6724, 0.1681, 0.559], ["N", 0.8277, 0.503, 0.5577], ["N", 0.0046, 0.8284, 0.5532], ["N", 0.0122, 0.35, 0.5577], ["Ga", 0.1672, 0.6676, 0.5175], ["Ga", 0.335, 0.0004, 0.5157], ["Ga", 0.1643, 0.1653, 0.5173], ["Ga", 0.3334, 0.4988, 0.5177], ["Ga", 0.4996, 0.8333, 0.5179], ["Ga", 0.4992, 0.3321, 0.518], ["Ga", 0.666, 0.6679, 0.5174], ["Ga", 0.8338, 0.0004, 0.5185], ["Ga", 0.6674, 0.1665, 0.5184], ["Ga", 0.8331, 0.5005, 0.5178], ["Ga", 0.0006, 0.8333, 0.5153], ["Ga", 0.0022, 0.336, 0.5181], ["N", 0.0, 0.5, 0.5042], ["N", 0.1667, 0.8333, 0.5042], ["N", 0.0, 0.0, 0.5042], ["N", 0.1667, 0.3333, 0.5042], ["N", 0.3333, 0.6667, 0.5042], ["N", 0.3333, 0.1667, 0.5042], ["N", 0.5, 0.5, 0.5042], ["N", 0.6667, 0.8333, 0.5042], ["N", 0.5, 0.0, 0.5042], ["N", 0.6667, 0.3333, 0.5042], ["N", 0.8333, 0.6667, 0.5042], ["N", 0.8333, 0.1667, 0.5042], ["Ga", 0.0, 0.5, 0.4644], ["Ga", 0.1667, 0.8333, 0.4644], ["Ga", 0.0, 0.0, 0.4644], ["Ga", 0.1667, 0.3333, 0.4644], ["Ga", 0.3333, 0.6667, 0.4644], ["Ga", 0.3333, 0.1667, 0.4644], ["Ga", 0.5, 0.5, 0.4644], ["Ga", 0.6667, 0.8333, 0.4644], ["Ga", 0.5, 0.0, 0.4644], ["Ga", 0.6667, 0.3333, 0.4644], ["Ga", 0.8333, 0.6667, 0.4644], ["Ga", 0.8333, 0.1667, 0.4644], ["N", 0.1667, 0.6667, 0.4514], ["N", 0.3333, 1.0, 0.4514], ["N", 0.1667, 0.1667, 0.4514], ["N", 0.3333, 0.5, 0.4514], ["N", 0.5, 0.8333, 0.4514], ["N", 0.5, 0.3333, 0.4514], ["N", 0.6667, 0.6667, 0.4514], ["N", 0.8333, 1.0, 0.4514], ["N", 0.6667, 0.1667, 0.4514], ["N", 0.8333, 0.5, 0.4514], ["N", 0.0, 0.8333, 0.4514], ["N", 1.0, 0.3333, 0.4514], ["Ga", 0.1667, 0.6667, 0.4117], ["Ga", 0.3333, 1.0, 0.4117], ["Ga", 0.1667, 0.1667, 0.4117], ["Ga", 0.3333, 0.5, 0.4117], ["Ga", 0.5, 0.8333, 0.4117], ["Ga", 0.5, 0.3333, 0.4117], ["Ga", 0.6667, 0.6667, 0.4117], ["Ga", 0.8333, 1.0, 0.4117], ["Ga", 0.6667, 0.1667, 0.4117], ["Ga", 0.8333, 0.5, 0.4117], ["Ga", 0.0, 0.8333, 0.4117], ["Ga", 1.0, 0.3333, 0.4117], ["N", 0.0, 0.5, 0.3987], ["N", 0.1667, 0.8333, 0.3987], ["N", 0.0, 0.0, 0.3987], ["N", 0.1667, 0.3333, 0.3987], ["N", 0.3333, 0.6667, 0.3987], ["N", 0.3333, 0.1667, 0.3987], ["N", 0.5, 0.5, 0.3987], ["N", 0.6667, 0.8333, 0.3987], ["N", 0.5, 0.0, 0.3987], ["N", 0.6667, 0.3333, 0.3987], ["N", 0.8333, 0.6667, 0.3987], ["N", 0.8333, 0.1667, 0.3987], ["Ga", 0.0, 0.5, 0.3589], ["Ga", 0.1667, 0.8333, 0.3589], ["Ga", 0.0, 0.0, 0.3589], ["Ga", 0.1667, 0.3333, 0.3589], ["Ga", 0.3333, 0.6667, 0.3589], ["Ga", 0.3333, 0.1667, 0.3589], ["Ga", 0.5, 0.5, 0.3589], ["Ga", 0.6667, 0.8333, 0.3589], ["Ga", 0.5, 0.0, 0.3589], ["Ga", 0.6667, 0.3333, 0.3589], ["Ga", 0.8333, 0.6667, 0.3589], ["Ga", 0.8333, 0.1667, 0.3589], ["N", 0.1667, 0.6667, 0.3459], ["N", 0.3333, 1.0, 0.3459], ["N", 0.1667, 0.1667, 0.3459], ["N", 0.3333, 0.5, 0.3459], ["N", 0.5, 0.8333, 0.3459], ["N", 0.5, 0.3333, 0.3459], ["N", 0.6667, 0.6667, 0.3459], ["N", 0.8333, 1.0, 0.3459], ["N", 0.6667, 0.1667, 0.3459], ["N", 0.8333, 0.5, 0.3459], ["N", 0.0, 0.8333, 0.3459], ["N", 1.0, 0.3333, 0.3459], ["H", 0.3333, 1.0, 0.3252], ["H", 0.1667, 0.1667, 0.3252], ["H", 0.3333, 0.5, 0.3252], ["H", 0.5, 0.8333, 0.3252], ["H", 0.6667, 0.6667, 0.3252], ["H", 0.6667, 0.1667, 0.3252], ["H", 0.8333, 0.5, 0.3252], ["H", 0.0, 0.8333, 0.3252], ["H", 1.0, 0.3333, 0.3252], ["Ga", 0.9995, 0.498, 0.0014], ["Ga", 0.1598, 0.8298, 0.9991], ["Ga", 0.9951, 0.9936, 0.0032], ["Ga", 0.1637, 0.3242, 0.0009], ["Ga", 0.3304, 0.6622, 0.9984], ["Ga", 0.3285, 0.1633, 0.9996], ["Ga", 0.5025, 0.5022, 0.9989], ["Ga", 0.6653, 0.8351, 0.9999], ["Ga", 0.5009, 0.001, 0.0011], ["Ga", 0.6683, 0.3338, 0.9986], ["Ga", 0.8317, 0.661, 0.001], ["Ga", 0.8343, 0.1669, 0.0001], ["N", 0.1664, 0.6656, 0.0129], ["N", 0.3318, 0.9985, 0.0122], ["N", 0.1649, 0.1616, 0.0146], ["N", 0.3303, 0.4953, 0.0122], ["N", 0.4958, 0.8301, 0.0129], ["N", 0.4985, 0.3303, 0.0116], ["N", 0.6684, 0.6701, 0.0129], ["N", 0.8306, 0.9993, 0.0139], ["N", 0.6669, 0.1683, 0.0131], ["N", 0.8313, 0.4954, 0.0144], ["N", 0.9959, 0.8278, 0.0143], ["N", 0.0006, 0.3307, 0.0132], ["Ga", 0.1673, 0.667, 0.0523], ["Ga", 0.3329, 0.9998, 0.0522], ["Ga", 0.1672, 0.1665, 0.0535], ["Ga", 0.3332, 0.4998, 0.0521], ["Ga", 0.4992, 0.8324, 0.0525], ["Ga", 0.5002, 0.333, 0.0518], ["Ga", 0.6672, 0.6675, 0.0525], ["Ga", 0.8324, 0.9998, 0.0531], ["Ga", 0.667, 0.1677, 0.0526], ["Ga", 0.8327, 0.4991, 0.0532], ["Ga", 0.9997, 0.832, 0.0532], ["Ga", 0.0001, 0.3328, 0.0528], ["N", 0.0, 0.5, 0.0658], ["N", 0.1667, 0.8333, 0.0658], ["N", 0.0, 0.0, 0.0658], ["N", 0.1667, 0.3333, 0.0658], ["N", 0.3333, 0.6667, 0.0658], ["N", 0.3333, 0.1667, 0.0658], ["N", 0.5, 0.5, 0.0658], ["N", 0.6667, 0.8333, 0.0658], ["N", 0.5, 0.0, 0.0658], ["N", 0.6667, 0.3333, 0.0658], ["N", 0.8333, 0.6667, 0.0658], ["N", 0.8333, 0.1667, 0.0658], ["Ga", 0.0, 0.5, 0.1055], ["Ga", 0.1667, 0.8333, 0.1055], ["Ga", 0.0, 0.0, 0.1055], ["Ga", 0.1667, 0.3333, 0.1055], ["Ga", 0.3333, 0.6667, 0.1055], ["Ga", 0.3333, 0.1667, 0.1055], ["Ga", 0.5, 0.5, 0.1055], ["Ga", 0.6667, 0.8333, 0.1055], ["Ga", 0.5, 0.0, 0.1055], ["Ga", 0.6667, 0.3333, 0.1055], ["Ga", 0.8333, 0.6667, 0.1055], ["Ga", 0.8333, 0.1667, 0.1055], ["N", 0.1667, 0.6667, 0.1185], ["N", 0.3333, 1.0, 0.1185], ["N", 0.1667, 0.1667, 0.1185], ["N", 0.3333, 0.5, 0.1185], ["N", 0.5, 0.8333, 0.1185], ["N", 0.5, 0.3333, 0.1185], ["N", 0.6667, 0.6667, 0.1185], ["N", 0.8333, 1.0, 0.1185], ["N", 0.6667, 0.1667, 0.1185], ["N", 0.8333, 0.5, 0.1185], ["N", 0.0, 0.8333, 0.1185], ["N", 1.0, 0.3333, 0.1185], ["Ga", 0.1667, 0.6667, 0.1583], ["Ga", 0.3333, 1.0, 0.1583], ["Ga", 0.1667, 0.1667, 0.1583], ["Ga", 0.3333, 0.5, 0.1583], ["Ga", 0.5, 0.8333, 0.1583], ["Ga", 0.5, 0.3333, 0.1583], ["Ga", 0.6667, 0.6667, 0.1583], ["Ga", 0.8333, 1.0, 0.1583], ["Ga", 0.6667, 0.1667, 0.1583], ["Ga", 0.8333, 0.5, 0.1583], ["Ga", 0.0, 0.8333, 0.1583], ["Ga", 1.0, 0.3333, 0.1583], ["N", 0.0, 0.5, 0.1713], ["N", 0.1667, 0.8333, 0.1713], ["N", 0.0, 0.0, 0.1713], ["N", 0.1667, 0.3333, 0.1713], ["N", 0.3333, 0.6667, 0.1713], ["N", 0.3333, 0.1667, 0.1713], ["N", 0.5, 0.5, 0.1713], ["N", 0.6667, 0.8333, 0.1713], ["N", 0.5, 0.0, 0.1713], ["N", 0.6667, 0.3333, 0.1713], ["N", 0.8333, 0.6667, 0.1713], ["N", 0.8333, 0.1667, 0.1713], ["Ga", 0.0, 0.5, 0.211], ["Ga", 0.1667, 0.8333, 0.211], ["Ga", 0.0, 0.0, 0.211], ["Ga", 0.1667, 0.3333, 0.211], ["Ga", 0.3333, 0.6667, 0.211], ["Ga", 0.3333, 0.1667, 0.211], ["Ga", 0.5, 0.5, 0.211], ["Ga", 0.6667, 0.8333, 0.211], ["Ga", 0.5, 0.0, 0.211], ["Ga", 0.6667, 0.3333, 0.211], ["Ga", 0.8333, 0.6667, 0.211], ["Ga", 0.8333, 0.1667, 0.211], ["N", 0.1667, 0.6667, 0.224], ["N", 0.3333, 1.0, 0.224], ["N", 0.1667, 0.1667, 0.224], ["N", 0.3333, 0.5, 0.224], ["N", 0.5, 0.8333, 0.224], ["N", 0.5, 0.3333, 0.224], ["N", 0.6667, 0.6667, 0.224], ["N", 0.8333, 1.0, 0.224], ["N", 0.6667, 0.1667, 0.224], ["N", 0.8333, 0.5, 0.224], ["N", 0.0, 0.8333, 0.224], ["N", 1.0, 0.3333, 0.224], ["H", 0.3333, 1.0, 0.2448], ["H", 0.1667, 0.1667, 0.2448], ["H", 0.3333, 0.5, 0.2448], ["H", 0.5, 0.8333, 0.2448], ["H", 0.6667, 0.6667, 0.2448], ["H", 0.6667, 0.1667, 0.2448], ["H", 0.8333, 0.5, 0.2448], ["H", 0.0, 0.8333, 0.2448], ["H", 1.0, 0.3333, 0.2448], ["Ca", 0.3325, 0.4584, 0.8717], ["Ca", 0.8394, 0.777, 0.7757], ["O", 0.2244, 0.2443, 0.759], ["O", 0.6066, 0.061, 0.8471], ["O", 0.8221, 0.7244, 0.8609], ["O", 0.9697, 0.997, 0.7051], ["O", 0.4212, 0.4955, 0.776], ["O", 0.7702, 0.8716, 0.7437], ["O", 0.5257, 0.0124, 0.9629], ["O", 0.8435, 0.2896, 0.8273], ["Ca", 0.8699, 0.0205, 0.9039], ["Ca", 0.2049, 0.0993, 0.8774], ["O", 0.7167, 0.5838, 0.7479], ["Si", 0.8494, 0.4961, 0.9516], ["Si", 0.6826, 0.2227, 0.836], ["O", 0.024, 0.5787, 0.6732], ["Ca", 0.4634, 0.3545, 0.9354], ["O", 0.3257, 0.6568, 0.9609], ["O", 0.67, 0.3412, 0.6103], ["O", 0.7625, 0.7715, 0.9105], ["O", 0.9586, 0.1365, 0.7482], ["Ca", 0.2705, 0.574, 0.7846], ["O", 0.1022, 0.0929, 0.9203], ["O", 0.4678, 0.238, 0.8952], ["O", 0.4887, 0.326, 0.755], ["O", 0.5608, 0.5197, 0.6082], ["O", 0.0479, 0.1234, 0.7988], ["Ca", 0.5636, 0.6718, 0.7373], ["O", 0.3107, 0.9693, 0.8619], ["O", 0.6587, 0.8697, 0.9626], ["O", 0.8523, 0.6362, 0.9646], ["Ca", 0.3907, 0.9918, 0.8188], ["O", 0.9968, 0.5788, 0.6061], ["O", 0.7721, 0.0687, 0.7118], ["Si", 0.108, 0.0138, 0.8068], ["O", 0.2208, 0.8303, 0.6527], ["O", 0.8745, 0.8078, 0.598], ["Ca", 0.3244, 0.8416, 0.9435], ["O", 0.2029, 0.0775, 0.6745], ["O", 0.559, 0.6817, 0.8724], ["O", 0.0981, 0.8189, 0.896], ["O", 0.272, 0.1068, 0.8126], ["Si", 0.562, 0.359, 0.8734], ["O", 0.6527, 0.5116, 0.8895], ["O", 0.4694, 0.3741, 0.8502], ["O", 0.4671, 0.0067, 0.6085], ["O", 0.6679, 0.9146, 0.6658], ["Si", 0.0753, 0.2168, 0.771], ["O", 0.8111, 0.1465, 0.9632], ["O", 0.0903, 0.6013, 0.8077], ["Ca", 0.7317, 0.7652, 0.633], ["O", 0.3505, 0.8309, 0.899], ["O", 0.2939, 0.1652, 0.9616], ["O", 0.8208, 0.9638, 0.8604], ["Ca", 0.917, 0.5893, 0.8787], ["O", 0.6838, 0.3238, 0.8623], ["Si", 0.867, 0.0106, 0.727], ["Si", 0.5614, 0.7647, 0.6813], ["O", 0.0302, 0.9499, 0.8368], ["Si", 0.3742, 0.3807, 0.7519], ["Ca", 0.5882, 0.8435, 0.8412], ["Ca", 0.0259, 0.7764, 0.6239], ["O", 0.2442, 0.7459, 0.7027], ["O", 0.4296, 0.6663, 0.6625], ["Ca", 0.3964, 0.7981, 0.6299], ["O", 0.5259, 0.5255, 0.9633], ["O", 0.151, 0.6825, 0.8605], ["O", 0.5041, 0.8049, 0.7085], ["Ca", 0.3457, 0.4704, 0.63], ["Si", 0.0453, 0.9552, 0.6808], ["O", 0.8858, 0.5283, 0.92], ["Si", 0.8607, 0.8672, 0.8423], ["Si", 0.6101, 0.428, 0.6276], ["O", 0.8816, 0.2242, 0.6079], ["O", 0.3338, 0.6778, 0.7454], ["O", 0.9785, 0.4781, 0.9642], ["Si", 0.1363, 0.1339, 0.952], ["O", 0.1916, 0.2885, 0.6069], ["O", 0.1527, 0.8361, 0.9627], ["Ca", 0.0434, 0.1838, 0.6406], ["Ca", 0.2378, 0.5175, 0.6946], ["O", 0.6482, 0.6911, 0.6904], ["O", 0.3745, 0.4428, 0.7223], ["Si", 0.653, 0.4188, 0.7421], ["Ca", 0.5267, 0.0602, 0.8897], ["Ca", 0.9816, 0.8137, 0.9356], ["O", 0.185, 0.9756, 0.5978], ["O", 0.3498, 0.4703, 0.9164], ["Ca", 0.3673, 0.2996, 0.6858], ["O", 0.6956, 0.3639, 0.9608], ["O", 0.4715, 0.32, 0.6448], ["Ca", 0.6029, 0.1537, 0.7238], ["O", 0.6284, 0.3821, 0.7098], ["O", 0.135, 0.2755, 0.9632], ["Si", 0.1353, 0.7411, 0.6792], ["O", 0.075, 0.3554, 0.7804], ["O", 0.0575, 0.8926, 0.7853], ["O", 0.2159, 0.359, 0.6673], ["O", 0.8559, 0.1827, 0.6613], ["Ca", 0.0367, 0.2678, 0.8345], ["O", 0.0064, 0.9964, 0.9661], ["O", 0.3575, 0.7665, 0.8225], ["O", 0.9534, 0.9139, 0.6532], ["Ca", 0.5201, 0.6734, 0.9352], ["Ca", 0.4511, 0.3213, 0.8062], ["Si", 0.3729, 0.8078, 0.7254], ["Ca", 0.1698, 0.4598, 0.9386], ["Ca", 0.7893, 0.5939, 0.6903], ["O", 0.5816, 0.2232, 0.8125], ["Ca", 0.6817, 0.0762, 0.6245], ["O", 0.2186, 0.5033, 0.8369], ["O", 0.6689, 0.0182, 0.9186], ["Si", 0.2296, 0.828, 0.8798], ["Si", 0.2015, 0.6393, 0.8321], ["Si", 0.7297, 0.0754, 0.6799], ["Si", 0.6925, 0.6774, 0.8838], ["Ca", 0.9041, 0.41, 0.788], ["O", 0.4233, 0.9573, 0.7374], ["O", 0.7414, 0.5447, 0.6459], ["O", 0.3079, 0.6184, 0.6058], ["O", 0.7394, 0.3505, 0.7549], ["Ca", 0.3369, 0.0708, 0.6353], ["O", 0.0391, 0.8075, 0.6915], ["O", 0.6373, 0.8644, 0.6088], ["O", 0.6024, 0.1051, 0.679], ["Ca", 0.898, 0.4137, 0.6358], ["O", 0.7616, 0.8158, 0.8158], ["O", 0.1367, 0.2456, 0.8689], ["Si", 0.6694, 0.0168, 0.9515]]}, "structure_after_r2scan": {"lattice_angstrom": [[9.567, 5.524, 0.0], [-9.567, 5.524, 0.0], [0.0, 0.0, 49.227]], "sites_fractional": [["Ga", 0.0046, 0.5184, 0.5717], ["Ga", 0.1766, 0.8502, 0.567], ["Ga", 0.9913, 0.9781, 0.5698], ["Ga", 0.1692, 0.329, 0.5714], ["Ga", 0.3306, 0.6593, 0.5695], ["Ga", 0.3137, 0.1485, 0.5686], ["Ga", 0.5064, 0.5014, 0.5699], ["Ga", 0.6634, 0.8402, 0.5719], ["Ga", 0.498, 0.0014, 0.5704], ["Ga", 0.6669, 0.3336, 0.5714], ["Ga", 0.8357, 0.6793, 0.5684], ["Ga", 0.8519, 0.1833, 0.5708], ["N", 0.1725, 0.6773, 0.557], ["N", 0.3435, 0.0065, 0.554], ["N", 0.1542, 0.1554, 0.5565], ["N", 0.3372, 0.4944, 0.557], ["N", 0.4961, 0.8338, 0.5572], ["N", 0.4928, 0.3246, 0.5595], ["N", 0.6644, 0.6722, 0.5569], ["N", 0.8362, 0.0045, 0.5585], ["N", 0.6728, 0.1694, 0.5589], ["N", 0.8278, 0.5035, 0.5578], ["N", 0.0057, 0.8299, 0.5533], ["N", 0.013, 0.3514, 0.5576], ["Ga", 0.1672, 0.6678, 0.5174], ["Ga", 0.335, 0.0006, 0.5156], ["Ga", 0.1645, 0.1653, 0.5171], ["Ga", 0.3336, 0.4988, 0.5175], ["Ga", 0.4994, 0.8334, 0.5178], ["Ga", 0.499, 0.3319, 0.5181], ["Ga", 0.666, 0.668, 0.5173], ["Ga", 0.8336, 0.0006, 0.5181], ["Ga", 0.6674, 0.1667, 0.5182], ["Ga", 0.833, 0.5006, 0.5178], ["Ga", 0.0007, 0.8333, 0.5152], ["Ga", 0.0026, 0.3365, 0.5179], ["N", 0.0, 0.5, 0.5042], ["N", 0.1667, 0.8333, 0.5042], ["N", 0.0, 0.0, 0.5042], ["N", 0.1667, 0.3333, 0.5042], ["N", 0.3333, 0.6667, 0.5042], ["N", 0.3333, 0.1667, 0.5042], ["N", 0.5, 0.5, 0.5042], ["N", 0.6667, 0.8333, 0.5042], ["N", 0.5, 0.0, 0.5042], ["N", 0.6667, 0.3333, 0.5042], ["N", 0.8333, 0.6667, 0.5042], ["N", 0.8333, 0.1667, 0.5042], ["Ga", 0.0, 0.5, 0.4644], ["Ga", 0.1667, 0.8333, 0.4644], ["Ga", 0.0, 0.0, 0.4644], ["Ga", 0.1667, 0.3333, 0.4644], ["Ga", 0.3333, 0.6667, 0.4644], ["Ga", 0.3333, 0.1667, 0.4644], ["Ga", 0.5, 0.5, 0.4644], ["Ga", 0.6667, 0.8333, 0.4644], ["Ga", 0.5, 0.0, 0.4644], ["Ga", 0.6667, 0.3333, 0.4644], ["Ga", 0.8333, 0.6667, 0.4644], ["Ga", 0.8333, 0.1667, 0.4644], ["N", 0.1667, 0.6667, 0.4514], ["N", 0.3333, 1.0, 0.4514], ["N", 0.1667, 0.1667, 0.4514], ["N", 0.3333, 0.5, 0.4514], ["N", 0.5, 0.8333, 0.4514], ["N", 0.5, 0.3333, 0.4514], ["N", 0.6667, 0.6667, 0.4514], ["N", 0.8333, 1.0, 0.4514], ["N", 0.6667, 0.1667, 0.4514], ["N", 0.8333, 0.5, 0.4514], ["N", 0.0, 0.8333, 0.4514], ["N", 1.0, 0.3333, 0.4514], ["Ga", 0.1667, 0.6667, 0.4117], ["Ga", 0.3333, 1.0, 0.4117], ["Ga", 0.1667, 0.1667, 0.4117], ["Ga", 0.3333, 0.5, 0.4117], ["Ga", 0.5, 0.8333, 0.4117], ["Ga", 0.5, 0.3333, 0.4117], ["Ga", 0.6667, 0.6667, 0.4117], ["Ga", 0.8333, 1.0, 0.4117], ["Ga", 0.6667, 0.1667, 0.4117], ["Ga", 0.8333, 0.5, 0.4117], ["Ga", 0.0, 0.8333, 0.4117], ["Ga", 1.0, 0.3333, 0.4117], ["N", 0.0, 0.5, 0.3987], ["N", 0.1667, 0.8333, 0.3987], ["N", 0.0, 0.0, 0.3987], ["N", 0.1667, 0.3333, 0.3987], ["N", 0.3333, 0.6667, 0.3987], ["N", 0.3333, 0.1667, 0.3987], ["N", 0.5, 0.5, 0.3987], ["N", 0.6667, 0.8333, 0.3987], ["N", 0.5, 0.0, 0.3987], ["N", 0.6667, 0.3333, 0.3987], ["N", 0.8333, 0.6667, 0.3987], ["N", 0.8333, 0.1667, 0.3987], ["Ga", 0.0, 0.5, 0.3589], ["Ga", 0.1667, 0.8333, 0.3589], ["Ga", 0.0, 0.0, 0.3589], ["Ga", 0.1667, 0.3333, 0.3589], ["Ga", 0.3333, 0.6667, 0.3589], ["Ga", 0.3333, 0.1667, 0.3589], ["Ga", 0.5, 0.5, 0.3589], ["Ga", 0.6667, 0.8333, 0.3589], ["Ga", 0.5, 0.0, 0.3589], ["Ga", 0.6667, 0.3333, 0.3589], ["Ga", 0.8333, 0.6667, 0.3589], ["Ga", 0.8333, 0.1667, 0.3589], ["N", 0.1667, 0.6667, 0.3459], ["N", 0.3333, 1.0, 0.3459], ["N", 0.1667, 0.1667, 0.3459], ["N", 0.3333, 0.5, 0.3459], ["N", 0.5, 0.8333, 0.3459], ["N", 0.5, 0.3333, 0.3459], ["N", 0.6667, 0.6667, 0.3459], ["N", 0.8333, 1.0, 0.3459], ["N", 0.6667, 0.1667, 0.3459], ["N", 0.8333, 0.5, 0.3459], ["N", 0.0, 0.8333, 0.3459], ["N", 1.0, 0.3333, 0.3459], ["H", 0.3333, 1.0, 0.3252], ["H", 0.1667, 0.1667, 0.3252], ["H", 0.3333, 0.5, 0.3252], ["H", 0.5, 0.8333, 0.3252], ["H", 0.6667, 0.6667, 0.3252], ["H", 0.6667, 0.1667, 0.3252], ["H", 0.8333, 0.5, 0.3252], ["H", 0.0, 0.8333, 0.3252], ["H", 1.0, 0.3333, 0.3252], ["Ga", 0.9992, 0.499, 0.0012], ["Ga", 0.1596, 0.8308, 0.999], ["Ga", 0.9962, 0.9958, 0.0032], ["Ga", 0.1648, 0.3258, 0.0011], ["Ga", 0.3315, 0.6641, 0.9987], ["Ga", 0.3297, 0.1644, 0.9999], ["Ga", 0.5026, 0.5036, 0.9994], ["Ga", 0.6669, 0.8371, 0.9997], ["Ga", 0.5031, 0.0021, 0.0006], ["Ga", 0.668, 0.3342, 0.9991], ["Ga", 0.8319, 0.6615, 0.0005], ["Ga", 0.835, 0.1681, 0.9999], ["N", 0.1664, 0.6666, 0.0127], ["N", 0.3333, 0.9991, 0.0118], ["N", 0.1661, 0.163, 0.0146], ["N", 0.3309, 0.4969, 0.0124], ["N", 0.4976, 0.8317, 0.0128], ["N", 0.4991, 0.3316, 0.0118], ["N", 0.6697, 0.6717, 0.0127], ["N", 0.8317, 0.0011, 0.0138], ["N", 0.6678, 0.169, 0.013], ["N", 0.8317, 0.4966, 0.0142], ["N", 0.9957, 0.8288, 0.014], ["N", 0.0012, 0.3321, 0.013], ["Ga", 0.1671, 0.667, 0.0523], ["Ga", 0.3332, 0.9998, 0.0522], ["Ga", 0.1672, 0.1667, 0.0536], ["Ga", 0.3332, 0.5, 0.0523], ["Ga", 0.4994, 0.8327, 0.0525], ["Ga", 0.5002, 0.3332, 0.052], ["Ga", 0.6676, 0.6679, 0.0524], ["Ga", 0.8324, 1.0, 0.0531], ["Ga", 0.667, 0.1676, 0.0526], ["Ga", 0.8329, 0.4994, 0.0531], ["Ga", 0.9995, 0.832, 0.0531], ["Ga", 0.0, 0.333, 0.0528], ["N", 0.0, 0.5, 0.0658], ["N", 0.1667, 0.8333, 0.0658], ["N", 0.0, 0.0, 0.0658], ["N", 0.1667, 0.3333, 0.0658], ["N", 0.3333, 0.6667, 0.0658], ["N", 0.3333, 0.1667, 0.0658], ["N", 0.5, 0.5, 0.0658], ["N", 0.6667, 0.8333, 0.0658], ["N", 0.5, 0.0, 0.0658], ["N", 0.6667, 0.3333, 0.0658], ["N", 0.8333, 0.6667, 0.0658], ["N", 0.8333, 0.1667, 0.0658], ["Ga", 0.0, 0.5, 0.1055], ["Ga", 0.1667, 0.8333, 0.1055], ["Ga", 0.0, 0.0, 0.1055], ["Ga", 0.1667, 0.3333, 0.1055], ["Ga", 0.3333, 0.6667, 0.1055], ["Ga", 0.3333, 0.1667, 0.1055], ["Ga", 0.5, 0.5, 0.1055], ["Ga", 0.6667, 0.8333, 0.1055], ["Ga", 0.5, 0.0, 0.1055], ["Ga", 0.6667, 0.3333, 0.1055], ["Ga", 0.8333, 0.6667, 0.1055], ["Ga", 0.8333, 0.1667, 0.1055], ["N", 0.1667, 0.6667, 0.1185], ["N", 0.3333, 1.0, 0.1185], ["N", 0.1667, 0.1667, 0.1185], ["N", 0.3333, 0.5, 0.1185], ["N", 0.5, 0.8333, 0.1185], ["N", 0.5, 0.3333, 0.1185], ["N", 0.6667, 0.6667, 0.1185], ["N", 0.8333, 1.0, 0.1185], ["N", 0.6667, 0.1667, 0.1185], ["N", 0.8333, 0.5, 0.1185], ["N", 0.0, 0.8333, 0.1185], ["N", 1.0, 0.3333, 0.1185], ["Ga", 0.1667, 0.6667, 0.1583], ["Ga", 0.3333, 1.0, 0.1583], ["Ga", 0.1667, 0.1667, 0.1583], ["Ga", 0.3333, 0.5, 0.1583], ["Ga", 0.5, 0.8333, 0.1583], ["Ga", 0.5, 0.3333, 0.1583], ["Ga", 0.6667, 0.6667, 0.1583], ["Ga", 0.8333, 1.0, 0.1583], ["Ga", 0.6667, 0.1667, 0.1583], ["Ga", 0.8333, 0.5, 0.1583], ["Ga", 0.0, 0.8333, 0.1583], ["Ga", 1.0, 0.3333, 0.1583], ["N", 0.0, 0.5, 0.1713], ["N", 0.1667, 0.8333, 0.1713], ["N", 0.0, 0.0, 0.1713], ["N", 0.1667, 0.3333, 0.1713], ["N", 0.3333, 0.6667, 0.1713], ["N", 0.3333, 0.1667, 0.1713], ["N", 0.5, 0.5, 0.1713], ["N", 0.6667, 0.8333, 0.1713], ["N", 0.5, 0.0, 0.1713], ["N", 0.6667, 0.3333, 0.1713], ["N", 0.8333, 0.6667, 0.1713], ["N", 0.8333, 0.1667, 0.1713], ["Ga", 0.0, 0.5, 0.211], ["Ga", 0.1667, 0.8333, 0.211], ["Ga", 0.0, 0.0, 0.211], ["Ga", 0.1667, 0.3333, 0.211], ["Ga", 0.3333, 0.6667, 0.211], ["Ga", 0.3333, 0.1667, 0.211], ["Ga", 0.5, 0.5, 0.211], ["Ga", 0.6667, 0.8333, 0.211], ["Ga", 0.5, 0.0, 0.211], ["Ga", 0.6667, 0.3333, 0.211], ["Ga", 0.8333, 0.6667, 0.211], ["Ga", 0.8333, 0.1667, 0.211], ["N", 0.1667, 0.6667, 0.224], ["N", 0.3333, 1.0, 0.224], ["N", 0.1667, 0.1667, 0.224], ["N", 0.3333, 0.5, 0.224], ["N", 0.5, 0.8333, 0.224], ["N", 0.5, 0.3333, 0.224], ["N", 0.6667, 0.6667, 0.224], ["N", 0.8333, 1.0, 0.224], ["N", 0.6667, 0.1667, 0.224], ["N", 0.8333, 0.5, 0.224], ["N", 0.0, 0.8333, 0.224], ["N", 1.0, 0.3333, 0.224], ["H", 0.3333, 1.0, 0.2448], ["H", 0.1667, 0.1667, 0.2448], ["H", 0.3333, 0.5, 0.2448], ["H", 0.5, 0.8333, 0.2448], ["H", 0.6667, 0.6667, 0.2448], ["H", 0.6667, 0.1667, 0.2448], ["H", 0.8333, 0.5, 0.2448], ["H", 0.0, 0.8333, 0.2448], ["H", 1.0, 0.3333, 0.2448], ["Ca", 0.3185, 0.4663, 0.8728], ["Ca", 0.8348, 0.7771, 0.7748], ["O", 0.2236, 0.2536, 0.7615], ["O", 0.5866, 0.0606, 0.8463], ["O", 0.8086, 0.7255, 0.8593], ["O", 0.9622, 0.9851, 0.7049], ["O", 0.4167, 0.5085, 0.7761], ["O", 0.7653, 0.8767, 0.744], ["O", 0.5287, 0.0113, 0.962], ["O", 0.8236, 0.2832, 0.8256], ["Ca", 0.8987, 0.066, 0.8989], ["Ca", 0.2143, 0.1236, 0.877], ["O", 0.7111, 0.5894, 0.7454], ["Si", 0.8442, 0.4925, 0.9512], ["Si", 0.6636, 0.2212, 0.8347], ["O", 0.0484, 0.5747, 0.6723], ["Ca", 0.4739, 0.3556, 0.9371], ["O", 0.3272, 0.6609, 0.9611], ["O", 0.6704, 0.3437, 0.6106], ["O", 0.7443, 0.7638, 0.9093], ["O", 0.9642, 0.1405, 0.7462], ["Ca", 0.2609, 0.5823, 0.7844], ["O", 0.1111, 0.0994, 0.9202], ["O", 0.466, 0.2362, 0.8968], ["O", 0.4848, 0.3374, 0.7565], ["O", 0.5618, 0.5213, 0.6084], ["O", 0.035, 0.1301, 0.7988], ["Ca", 0.5537, 0.6806, 0.7376], ["O", 0.2924, 0.9713, 0.8626], ["O", 0.6644, 0.8727, 0.9621], ["O", 0.8489, 0.6349, 0.9636], ["Ca", 0.3716, 0.9926, 0.8197], ["O", 0.9982, 0.5831, 0.6059], ["O", 0.7735, 0.0708, 0.7106], ["Si", 0.0954, 0.0204, 0.8067], ["O", 0.2253, 0.8337, 0.6522], ["O", 0.875, 0.808, 0.5979], ["Ca", 0.3213, 0.8436, 0.9439], ["O", 0.2004, 0.0731, 0.6753], ["O", 0.5443, 0.6771, 0.8691], ["O", 0.0813, 0.8117, 0.8968], ["O", 0.2575, 0.1138, 0.8141], ["Si", 0.5459, 0.3542, 0.8737], ["O", 0.6395, 0.5109, 0.8874], ["O", 0.4312, 0.3512, 0.8531], ["O", 0.469, 0.0095, 0.6079], ["O", 0.6614, 0.9159, 0.6649], ["Si", 0.069, 0.2227, 0.7707], ["O", 0.8145, 0.1505, 0.9628], ["O", 0.075, 0.6007, 0.8082], ["Ca", 0.7316, 0.7676, 0.6326], ["O", 0.3398, 0.8344, 0.899], ["O", 0.2984, 0.1682, 0.9617], ["O", 0.8035, 0.964, 0.8587], ["Ca", 0.905, 0.5959, 0.8797], ["O", 0.6669, 0.3259, 0.86], ["Si", 0.8653, 0.0108, 0.7264], ["Si", 0.5533, 0.7685, 0.6811], ["O", 0.0155, 0.9525, 0.8361], ["Si", 0.3694, 0.3904, 0.7526], ["Ca", 0.5761, 0.8458, 0.8395], ["Ca", 0.0298, 0.7842, 0.6235], ["O", 0.2398, 0.755, 0.7038], ["O", 0.4214, 0.6681, 0.6625], ["Ca", 0.3975, 0.8, 0.629], ["O", 0.5245, 0.5265, 0.9636], ["O", 0.1398, 0.6843, 0.8609], ["O", 0.4999, 0.8142, 0.7079], ["Ca", 0.3452, 0.4696, 0.6298], ["Si", 0.0409, 0.9521, 0.6799], ["O", 0.8682, 0.5088, 0.9191], ["Si", 0.8462, 0.868, 0.8411], ["Si", 0.6101, 0.4297, 0.6281], ["O", 0.8833, 0.2258, 0.6073], ["O", 0.341, 0.6989, 0.7471], ["O", 0.977, 0.4802, 0.9638], ["Si", 0.1421, 0.1397, 0.952], ["O", 0.1925, 0.2892, 0.6063], ["O", 0.1478, 0.8362, 0.9626], ["Ca", 0.0416, 0.1827, 0.6396], ["Ca", 0.2218, 0.5171, 0.6917], ["O", 0.6395, 0.6952, 0.6906], ["O", 0.3663, 0.4469, 0.7227], ["Si", 0.6437, 0.422, 0.7419], ["Ca", 0.5237, 0.0596, 0.8909], ["Ca", 0.9749, 0.8222, 0.9364], ["O", 0.1907, 0.9778, 0.5981], ["O", 0.3485, 0.4748, 0.9162], ["Ca", 0.3596, 0.299, 0.6864], ["O", 0.6906, 0.3621, 0.9612], ["O", 0.4702, 0.3224, 0.6452], ["Ca", 0.6056, 0.1626, 0.7225], ["O", 0.613, 0.379, 0.7099], ["O", 0.1413, 0.2813, 0.9631], ["Si", 0.1387, 0.7408, 0.6783], ["O", 0.0647, 0.3609, 0.7787], ["O", 0.0527, 0.9051, 0.7842], ["O", 0.2119, 0.3566, 0.6665], ["O", 0.856, 0.1833, 0.6605], ["Ca", 0.0168, 0.2674, 0.8351], ["O", 0.0107, 0.0035, 0.966], ["O", 0.3415, 0.7652, 0.8223], ["O", 0.9537, 0.9237, 0.6519], ["Ca", 0.5231, 0.6758, 0.9358], ["Ca", 0.4355, 0.3251, 0.8069], ["Si", 0.372, 0.8203, 0.7255], ["Ca", 0.1709, 0.4649, 0.9394], ["Ca", 0.7715, 0.5956, 0.6917], ["O", 0.5624, 0.2226, 0.8113], ["Ca", 0.6831, 0.079, 0.6238], ["O", 0.2014, 0.5006, 0.8374], ["O", 0.6775, 0.0262, 0.9177], ["Si", 0.2157, 0.8297, 0.8805], ["Si", 0.1869, 0.6385, 0.8326], ["Si", 0.7289, 0.0775, 0.679], ["Si", 0.6775, 0.6769, 0.8821], ["Ca", 0.8937, 0.4124, 0.7877], ["O", 0.4234, 0.9727, 0.7359], ["O", 0.7398, 0.5458, 0.6468], ["O", 0.3104, 0.6191, 0.6054], ["O", 0.735, 0.3578, 0.7541], ["Ca", 0.3417, 0.0731, 0.6358], ["O", 0.0272, 0.7957, 0.6875], ["O", 0.6384, 0.8664, 0.6083], ["O", 0.6048, 0.1116, 0.6781], ["Ca", 0.9015, 0.4169, 0.6355], ["O", 0.7508, 0.8163, 0.8141], ["O", 0.0899, 0.2341, 0.873], ["Si", 0.6752, 0.0193, 0.9507]]}, "definitions": "The barrier for holes is the channel's valence edge less the insulator's, and that for electrons is the insulator's conduction edge less the channel's. By our own rule, the glass's valence edge passes over one filled level for every 20 anions, which in oxides usually puts it 0.2 to 0.7 eV under the highest, and with nitrogen can put it further. Its conduction edge passes over up to as many empty levels that are spread over fewer than ten atoms.", "run_times": ["r²SCAN and HSE06 on the channel's crystal (4 atoms): 11 s on 16 vCPUs (Intel Xeon).", "melt, quench and vibrations of the glass with PET-MAD, 6 runs (113 atoms): 1,828 to 2,548 s each on 4 vCPUs (AMD EPYC).", "r²SCAN relaxation of the glass in the DFT code, 6 runs (113 atoms): 233 to 663 s each on 16 vCPUs (AMD EPYC, Intel Xeon).", "levels of the glass in the DFT code, once with HSE06 and twice with dielectric-dependent PBE0, 6 runs (113 atoms): 206 to 513 s each on 16 vCPUs (AMD EPYC, Intel Xeon).", "melt and quench of the insulator on the channel with PET-MAD, 10 runs (297 atoms): 826 to 1,990 s each on 16 vCPUs (AMD EPYC, Intel Xeon).", "r²SCAN relaxation of the stack in the DFT code, 10 runs (387 atoms): 422 to 897 s each on 16 vCPUs (Intel Xeon)."]}